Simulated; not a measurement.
{"formula": "La5Se5S", "space_group": "C2/m", "property": "relaxed structure and formation energy", "method": {"name": "r²SCAN+rVV10", "program": "dft"}, "notes": ["A learned potential took the relaxation's first steps, and DFT finished it. No distortion of lower symmetry was looked for, except any that an order of spins or orbitals brings, so the crystal may be unstable against one.", "The hull is built from a list of measured and predicted phases of these elements, in the same method. Most of those were relaxed by a learned potential and then loosely by DFT, which in a few left the potential's cell as it was.", "The states at the Fermi level are averaged over about 0.1 eV.", "A label such as La1 counts that element's sites, in the structure's order.", "The formation energy is relative to double hcp La, trigonal Se and orthorhombic S₈.", "Our list of phases has no other structure of this formula, so none was compared."], "values": {"formation_energy_eV_per_atom": -2.302, "energy_above_hull_meV_per_atom": 45, "cohesive_energy_eV_per_atom": 5.73, "band_gap_eV": 0.0, "states_at_fermi_level_per_eV_per_atom": 0.38, "unenhanced_sommerfeld_coefficient_mJ_per_K2_per_mol_of_atoms": 0.89, "density_g_per_cm3": 5.68, "volume_Å3_per_atom": 29.82, "magnetic_order": "none", "dimensions_of_bonding": 3, "is_polar": false, "nearest_neighbours_Å": {"La–S": 2.93, "La–Se": 2.94}, "neighbours": {"La1": "2 S at 3.00 Å and 4 Se at 3.03 Å [LaS₂Se₄ octahedron]", "La2 and La3": "1 S at 2.93 to 2.97 Å and 5 Se at 2.94 to 3.07 Å [LaSSe₅ octahedron]", "Se1": "4 La (2 at 2.94 and 2 at 2.97 Å)", "Se2 and Se3": "5 La at 3.01 to 3.07 Å", "S": "6 La (2 at 2.93, 2 at 2.97 and 2 at 3.00 Å)"}, "lowest_mixture_of_other_formulas": [{"formula": "La2Se3", "space_group": "Pnma", "share_of_atoms": 0.455, "formation_energy_eV_per_atom": -2.356, "structure_is_by_analogy": true}, {"formula": "LaSe", "space_group": "Fm-3m", "share_of_atoms": 0.364, "formation_energy_eV_per_atom": -2.274, "structure_is_from": "the Materials Project"}, {"formula": "LaS", "space_group": "Fm-3m", "share_of_atoms": 0.182, "formation_energy_eV_per_atom": -2.466, "structure_is_from": "the Materials Project"}], "energy_above_that_mixture_meV_per_atom": 45}, "structure": {"cell": {"a": 13.545, "b": 6.009, "c": 8.491, "beta": 108.33}, "sites": [["La", "2a", 0, 0, 0], ["La", "4i", 0.3384, 0, 0.6695], ["La", "4i", 0.3424, 0, 0.1699], ["Se", "2d", 0, 0.5, 0.5], ["Se", "4i", 0.1689, 0, 0.8355], ["Se", "4i", 0.1698, 0, 0.3331], ["S", "2b", 0, 0.5, 0]], "relaxed_in": "r²SCAN+rVV10", "before_relaxation": {"source": "a calculated one from the Alexandria database", "space_group": "C2/m", "cell": {"a": 13.601, "b": 6.036, "c": 8.532, "beta": 108.36}, "sites": [["La", "2a", 0, 0, 0], ["La", "4i", 0.3383, 0, 0.6698], ["La", "4i", 0.3426, 0, 0.1696], ["Se", "2d", 0, 0.5, 0.5], ["Se", "4i", 0.1692, 0, 0.8365], ["Se", "4i", 0.1707, 0, 0.3324], ["S", "2b", 0, 0.5, 0]]}}, "notes_on_the_results": {"notes": ["Through its 4 Se and 2 S, La1 shares edges with 10 La, and corners with 6 La (La–S/Se–La 179 to 180°). Through its 5 Se and 1 S, La2 shares edges with 9 La, and corners with 6 La (La–S/Se–La 176 to 180°). Through its 5 Se and 1 S, La3 shares edges with 10 La, and corners with 4 La (La–S/Se–La 174 to 180°).", "The relaxed crystal is itself among the listed phases, one from Alexandria.", "No lower state came from starting with parallel spins."], "on_the_method": {"known_error": "On compounds with a large volume per atom in our tests, it missed measured formation enthalpies by 0.06 eV per atom and volumes by 1.7% on average. Its competing phases and elements may have used any of our builds. Put on one zero, their energies agreed within 0.13 meV per atom in nine of ten, but about one magnetic run in fifty ended in another state."}}, "run_times": {"relaxation_and_ground_state": ["The learned potential PET-MAD, first guess at the structure, which DFT may not use (11 atoms): 9 s on 4 vCPUs (Intel Xeon).", "r²SCAN+rVV10 single point (11 atoms, 30 k-points, spin-polarised): 28 s on 4 vCPUs (AMD EPYC).", "r²SCAN+rVV10 single point, 4 runs (11 atoms): from 9 s (120 k-points, light settings) to 15 s (288 k-points) on 16 vCPUs (AMD EPYC), summing to 49 s.", "r²SCAN+rVV10 relaxation (11 atoms, 135 k-points, 5 steps): 17 s on 16 vCPUs (AMD EPYC).", "r²SCAN+rVV10 single point with band energies (11 atoms, 135 k-points, bands at 206 k-points): 20 s on 16 vCPUs (AMD EPYC).", "Together these used 25 vCPU-minutes."]}}